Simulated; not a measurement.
{"formula": "CaB2C2", "space_group": "I4/mcm", "property": "point defect", "of": {"defect": "C vacancy"}, "method": {"name": "HSE06 supercell at one k-point, with the atoms held where r²SCAN left them after a search in PBEsol, and corrected for its size", "program": "VASP 6.6.1, with our DFT code for the band gap and the permittivities, and pydefect 0.10.1 for the correction", "known_error": "Seven anion vacancies' levels were 0.5 eV from measured ones on average."}, "notes": ["Charges from +4 to +2 were calculated, in a supercell of 80 atoms whose images lie 10.6 Å apart. There, at one mean-value k-point, away from Γ, VASP relaxed seven defect structures with PBEsol, and then, with r²SCAN, the best at each charge that the defect held. A relaxation stops, often at its first step in the second functional, once it is predicted to gain under 4 meV more in the first or 8 meV in the second, and that gain is counted. One that runs out of steps may have up to 50 meV left. The size correction (after Kumagai and Oba) uses a static permittivity of 16 to 20 by axis."], "caution": "Some of these results are doubtful; see the notes after them.", "structure": {"cell": {"a": 5.346, "c": 7.391}, "sites": [["Ca", "4a", 0, 0, 0.25], ["B", "8h", 0.1385, 0.6385, 0], ["C", "8h", 0.3404, 0.8404, 0]], "relaxed_in": "r²SCAN", "starting_structure": "a calculated one from the Materials Project"}, "values": {"host_band_gap_eV": 1.0, "stable_charges": null, "transition_levels": [{"charges": "+2/+1", "above_valence_band_eV": null, "below_conduction_band_eV": null}, {"charges": "+1/0", "above_valence_band_eV": null, "below_conduction_band_eV": null}]}, "ground_state": {"method": "r²SCAN", "program": "our DFT code", "energy_above_hull_meV_per_atom": 0, "magnetic_order": "none"}, "notes_on_the_results": {"notes": ["VASP then ran HSE06 on three of the defect's structures and on the perfect cell, with the atoms held. Those are the states that were stable in r²SCAN or might become so, and the hybrid hasn't tested any other charge. The valence-band top is the perfect cell's highest level, moved by r²SCAN's step from its k-point to the true top, and the gap of 1.0 eV is HSE06's by our DFT code.", "As the Fermi level rises through the gap, the defect's charge seems to go from +2 to +1, then 0. (+2/+1) isn't settled: at a charge of +1, its electron might trap itself in so polar a crystal, and no distortion that would trap it was calculated. (+1/0) isn't settled: at a charge of +1, its electron might trap itself in so polar a crystal, and no distortion that would trap it was calculated. It isn't known whether the defect can turn negative.", "Counting from the valence-band top, the study from r²SCAN's energies, in the same gap, has (+2/+1) not settled; (+1/0) not settled. Not all of that study's levels are settled.", "At a charge of +2, its 3 nearest B (at first 1.53 to 1.60 Å away) move by up to 0.3 Å outwards.", "The remaining notes are on the crystal's structure and ground state.", "At its size, the gap in r²SCAN is typically 20 to 40% too narrow, by our tests, and can be under half the real one."]}, "run_times": {"this_property": ["Our DFT code, r²SCAN single point (10 atoms, 5×5×5 k-mesh): 6 s on 4 vCPUs (AMD EPYC).", "Our DFT code, HSE06 single point with band energies (10 atoms, 5×5×5 k-mesh, bands at 6 k-points): 40 s on 16 vCPUs (AMD EPYC).", "Our DFT code, r²SCAN single point with band energies (10 atoms, 6×6×6 k-mesh, bands at 4 k-points): 8 s on 4 vCPUs (AMD EPYC).", "Our DFT code, r²SCAN DFPT Γ-point phonons, permittivity and Born charges with their ground state (10 atoms, 192 k-points, 9×9×9 k-mesh for the density and further k-points of its own for the field's response): 22 s on 16 vCPUs (AMD EPYC).", "pydefect, finite-size charge corrections, 13 runs: 2 to 3 s each on 4 vCPUs, summing to 27 s.", "Its runs, timed or not, include those on the perfect crystal, and the semilocal search for the defect's structures."]}}